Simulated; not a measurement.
{"formula": "CoIr", "space_group": "C2/m", "property": "Mössbauer parameters", "of": {"nucleus": "193Ir"}, "method": {"name": "r²SCAN", "program": "dft", "known_error": "These runs use the DFT code's usual PAW data, as the ground state did."}, "notes": ["The hyperfine field rests on the calculated magnetic order, leaves out its orbital and dipolar parts, which can be as large, and isn't given as a value. It has hardly been tested at this nucleus, and may be several times off.", "Spin–orbit coupling is left out, which can move the gradients at and beside Ir. In our tests it moved some heavy elements' by next to nothing, and Bi's in Bi₂Se₃ by over half.", "The gradients are those of the magnetic state, whose order, uneven filling of the orbitals or slight distortion can give a site a gradient or an asymmetry that the structure's symmetry forbids.", "The remaining notes are on the crystal's structure and ground state.", "r²SCAN puts the magnetic metals Cr, Fe and Co too low in energy beside many of their compounds, so one that has been made can seem unstable, most of all where that element is among its competing phases.", "r²SCAN can give a metal moments that are too large, or that the real one lacks, and can choose the wrong order."], "structure": {"cell": {"a": 9.545, "b": 2.675, "c": 4.535, "beta": 117.83}, "sites": [["Co", "4i", 0.1287, 0, 0.2965], ["Ir", "4i", 0.3765, 0, 0.2068]], "relaxed_in": "r²SCAN", "starting_structure": "a calculated one from the Alexandria database"}, "values": {"sites": {"Ir": {"isomer_shift_mm_per_s": 0.64, "quadrupole_splitting_mm_per_s": -0.18, "Vzz_1e21_V_per_m2": -1.19, "asymmetry": 0.23, "Vzz_axis": "at 43° to its shortest bond (to Co)", "contact_hyperfine_field_T": null}}}, "ground_state": {"method": "r²SCAN", "program": "dft", "energy_above_hull_meV_per_atom": 11, "magnetic_order": "ferromagnetic"}, "notes_on_the_results": {"notes": ["The parameters are for atoms at rest. Velocities are for the γ ray of 73 keV. The splitting has the sign of eQVzz, for the ground level's tabulated quadrupole moment Q of +751 mb (Stone, IAEA, INDC(NDS)-0833, 2021).", "At Ir the calculation gives a contact hyperfine field of −60.2 T, counted as positive along the crystal's net spin moment.", "By Löwdin's projections in the DFT code, Ir's d orbitals hold 7.99 electrons, and dxy + dx²−y² − (dxz + dyz)/2 − dz² is +0.11, with z along the axis of Vzz. These counts move charge from anions to cations, so they compare only between sites with like neighbours, and to about 0.03 electron. A positive imbalance makes Vzz more positive, but uneven p orbitals, which aren't counted, often outweigh it.", "The isomer shift is against Ir metal, from the density at the nucleus by a straight line that is fitted to the measured shifts of 7 sites. So few sites make the known error itself unsure, and five of them are complex ions, which we calculated in salts of our own choice."]}, "run_times": {"this_property": ["r²SCAN single point with electric field gradients (4 atoms, 21,952 k-points, spin-polarised): 2.6 min on 16 vCPUs (Intel Xeon).", "r²SCAN single point with electric field gradients on a coarser k-mesh as a check (4 atoms, 7,776 k-points, spin-polarised): 45 s on 16 vCPUs (Intel Xeon).", "r²SCAN single point (4 atoms, 5,120 k-points, spin-polarised): 79 s on 16 vCPUs (AMD EPYC).", "Together these used 74 vCPU-minutes."]}}